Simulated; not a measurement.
{"series": "Core levels after adsorption of BCl3 on bare oxides", "what_changes": "the oxide", "about": "These values are gathered from the members' own records, and the series may have further members that aren't given here. A pair of members is compared in the methods that have both. The methods disagree on it if two put it in opposite orders, each by more than any stated margin, and it's otherwise too close to tell if one is within that margin. Signs are counted likewise. A percentage is null where the mean size is within the margin. Agreement between methods doesn't show that they're right.", "quantities": [{"quantity": "B 1s binding energy from the clean face's vacuum level, in eV", "methods_and_checks": ["Plane-wave PAW DFT in VASP 6.6.1, as the difference of total energies with and without a core hole, corrected on a surface for the hole's periodic images. Each functional takes the same structure, which r²SCAN+rVV10 in our DFT code relaxed, mostly from a learned potential's proposal. Each element's binding energies are tied to one measured line, so the functionals' agreement on their size shows little, and it's their changes between members that test them. The runs have a frozen core, and on our test molecules r²SCAN's 2p shifts of Al, Si, P and S were on average 6 to 7% larger than all-electron PySCF's, by up to 0.6 eV, and some metals' were off by as large a share or more. A small shift whose initial- and final-state parts nearly cancel can be off by a larger one. A member with unlike atoms of an element gives the sort that its note names. Unless the quantity names an element, that atom can be of another element from one member to the next, as the one that binds comes first. Outside metals each face has its own zero, its vacuum level, so a change of binding energy between faces includes that of their potentials, and spectra wouldn't show it as it stands. Members can differ in their site and coverage, and their own records have the known errors."], "members": [{"member": "bare MgO(100)", "note": "1s of B in BCl3, bonded to 3 Cl, and to O of the surface; its sort is unchecked against measurements", "r²SCAN": 197.39, "HSE06": 197.28, "PBEsol": 197.43}, {"member": "bare α-Al₂O₃(0001)", "note": "1s of B in BCl3, bonded to 3 Cl, and to O of the surface; its sort is unchecked against measurements", "r²SCAN": 199.2, "HSE06": 199.17, "PBEsol": 199.17}, {"member": "bare monoclinic ZrO₂(-111)", "note": "1s of B in BCl3, bonded to 3 Cl, and to O of the surface; its sort is unchecked against measurements", "r²SCAN": 197.64, "HSE06": 197.63, "PBEsol": 197.66}, {"member": "bare monoclinic HfO₂(-111)", "note": "1s of B in BCl3, bonded to 3 Cl, and to O of the surface; its sort is unchecked against measurements", "r²SCAN": 197.89, "HSE06": 197.87, "PBEsol": 197.89}], "agreement": {"margin": 0.1, "all methods": {"on_each_member's_sign": {"agree": 4, "disagree": 0}, "on_each_pair's_order": {"agree": 6, "disagree": 0}}, "HSE06 against r²SCAN": {"on_each_member's_sign": {"agree": 4, "disagree": 0}, "on_each_pair's_order": {"agree": 6, "disagree": 0}, "mean_difference": -0.0425, "mean_absolute_difference_as_percent_of_the_mean_size": 0.0, "mean_absolute_difference_in_changes_between_members_as_percent_of_their_mean_size": 5.5}, "PBEsol against r²SCAN": {"on_each_member's_sign": {"agree": 4, "disagree": 0}, "on_each_pair's_order": {"agree": 6, "disagree": 0}, "mean_difference": 0.0075, "mean_absolute_difference_as_percent_of_the_mean_size": 0.0, "mean_absolute_difference_in_changes_between_members_as_percent_of_their_mean_size": 4.0}}}, {"quantity": "shift from free BCl3's B bonded to 3 Cl, in eV", "methods_and_checks": ["Plane-wave PAW DFT in VASP 6.6.1, as the difference of total energies with and without a core hole, corrected on a surface for the hole's periodic images. Each functional takes the same structure, which r²SCAN+rVV10 in our DFT code relaxed, mostly from a learned potential's proposal. Each element's binding energies are tied to one measured line, so the functionals' agreement on their size shows little, and it's their changes between members that test them. The runs have a frozen core, and on our test molecules r²SCAN's 2p shifts of Al, Si, P and S were on average 6 to 7% larger than all-electron PySCF's, by up to 0.6 eV, and some metals' were off by as large a share or more. A small shift whose initial- and final-state parts nearly cancel can be off by a larger one. A member with unlike atoms of an element gives the sort that its note names. Unless the quantity names an element, that atom can be of another element from one member to the next, as the one that binds comes first. Outside metals each face has its own zero, its vacuum level, so a change of binding energy between faces includes that of their potentials, and spectra wouldn't show it as it stands. Members can differ in their site and coverage, and their own records have the known errors."], "members": [{"member": "bare MgO(100)", "note": "1s of B in BCl3, bonded to 3 Cl, and to O of the surface; counted from free BCl3's B bonded to 3 Cl; its sort is unchecked against measurements", "r²SCAN": -2.59, "HSE06": -2.7, "PBEsol": -2.55}, {"member": "bare α-Al₂O₃(0001)", "note": "1s of B in BCl3, bonded to 3 Cl, and to O of the surface; counted from free BCl3's B bonded to 3 Cl; its sort is unchecked against measurements", "r²SCAN": -0.78, "HSE06": -0.81, "PBEsol": -0.81}, {"member": "bare monoclinic ZrO₂(-111)", "note": "1s of B in BCl3, bonded to 3 Cl, and to O of the surface; counted from free BCl3's B bonded to 3 Cl; its sort is unchecked against measurements", "r²SCAN": -2.34, "HSE06": -2.35, "PBEsol": -2.32}, {"member": "bare monoclinic HfO₂(-111)", "note": "1s of B in BCl3, bonded to 3 Cl, and to O of the surface; counted from free BCl3's B bonded to 3 Cl; its sort is unchecked against measurements", "r²SCAN": -2.09, "HSE06": -2.11, "PBEsol": -2.09}], "agreement": {"margin": 0.1, "all methods": {"on_each_member's_sign": {"agree": 4, "disagree": 0}, "on_each_pair's_order": {"agree": 6, "disagree": 0}}, "HSE06 against r²SCAN": {"on_each_member's_sign": {"agree": 4, "disagree": 0}, "on_each_pair's_order": {"agree": 6, "disagree": 0}, "mean_difference": -0.0425, "mean_absolute_difference_as_percent_of_the_mean_size": 2.2, "mean_absolute_difference_in_changes_between_members_as_percent_of_their_mean_size": 5.5}, "PBEsol against r²SCAN": {"on_each_member's_sign": {"agree": 4, "disagree": 0}, "on_each_pair's_order": {"agree": 6, "disagree": 0}, "mean_difference": 0.0075, "mean_absolute_difference_as_percent_of_the_mean_size": 1.2, "mean_absolute_difference_in_changes_between_members_as_percent_of_their_mean_size": 4.0}}}, {"quantity": "Cl 2p3/2 binding energy from the clean face's vacuum level, in eV", "methods_and_checks": ["Plane-wave PAW DFT in VASP 6.6.1, as the difference of total energies with and without a core hole, corrected on a surface for the hole's periodic images. Each functional takes the same structure, which r²SCAN+rVV10 in our DFT code relaxed, mostly from a learned potential's proposal. Each element's binding energies are tied to one measured line, so the functionals' agreement on their size shows little, and it's their changes between members that test them. The runs have a frozen core, and on our test molecules r²SCAN's 2p shifts of Al, Si, P and S were on average 6 to 7% larger than all-electron PySCF's, by up to 0.6 eV, and some metals' were off by as large a share or more. A small shift whose initial- and final-state parts nearly cancel can be off by a larger one. A member with unlike atoms of an element gives the sort that its note names. Unless the quantity names an element, that atom can be of another element from one member to the next, as the one that binds comes first. Outside metals each face has its own zero, its vacuum level, so a change of binding energy between faces includes that of their potentials, and spectra wouldn't show it as it stands. Members can differ in their site and coverage, and their own records have the known errors."], "members": [{"member": "bare MgO(100)", "note": "2p3/2 of Cl in BCl3, bonded to B, and to Mg of the surface; its sort is unchecked against measurements", "r²SCAN": 203.78, "HSE06": 203.72, "PBEsol": 203.81}, {"member": "bare α-Al₂O₃(0001)", "note": "2p3/2 of Cl in BCl3, bonded to B, and to Al of the surface; its sort is unchecked against measurements", "r²SCAN": 205.6, "HSE06": 205.59, "PBEsol": 205.58}, {"member": "bare monoclinic ZrO₂(-111)", "note": "2p3/2 of Cl in BCl3, bonded to B, and to Zr of the surface; its sort is unchecked against measurements", "r²SCAN": 203.99, "HSE06": 204.01, "PBEsol": 204.02}, {"member": "bare monoclinic HfO₂(-111)", "note": "2p3/2 of Cl in BCl3, bonded to B, and to Hf of the surface; its sort is unchecked against measurements", "r²SCAN": 204.19, "HSE06": 204.2, "PBEsol": 204.21}], "agreement": {"margin": 0.1, "all methods": {"on_each_member's_sign": {"agree": 4, "disagree": 0}, "on_each_pair's_order": {"agree": 6, "disagree": 0}}, "HSE06 against r²SCAN": {"on_each_member's_sign": {"agree": 4, "disagree": 0}, "on_each_pair's_order": {"agree": 6, "disagree": 0}, "mean_difference": -0.01, "mean_absolute_difference_as_percent_of_the_mean_size": 0.0, "mean_absolute_difference_in_changes_between_members_as_percent_of_their_mean_size": 4.6}, "PBEsol against r²SCAN": {"on_each_member's_sign": {"agree": 4, "disagree": 0}, "on_each_pair's_order": {"agree": 6, "disagree": 0}, "mean_difference": 0.015, "mean_absolute_difference_as_percent_of_the_mean_size": 0.0, "mean_absolute_difference_in_changes_between_members_as_percent_of_their_mean_size": 2.8}}}, {"quantity": "shift from free BCl3's Cl bonded to B, in eV", "methods_and_checks": ["Plane-wave PAW DFT in VASP 6.6.1, as the difference of total energies with and without a core hole, corrected on a surface for the hole's periodic images. Each functional takes the same structure, which r²SCAN+rVV10 in our DFT code relaxed, mostly from a learned potential's proposal. Each element's binding energies are tied to one measured line, so the functionals' agreement on their size shows little, and it's their changes between members that test them. The runs have a frozen core, and on our test molecules r²SCAN's 2p shifts of Al, Si, P and S were on average 6 to 7% larger than all-electron PySCF's, by up to 0.6 eV, and some metals' were off by as large a share or more. A small shift whose initial- and final-state parts nearly cancel can be off by a larger one. A member with unlike atoms of an element gives the sort that its note names. Unless the quantity names an element, that atom can be of another element from one member to the next, as the one that binds comes first. Outside metals each face has its own zero, its vacuum level, so a change of binding energy between faces includes that of their potentials, and spectra wouldn't show it as it stands. Members can differ in their site and coverage, and their own records have the known errors."], "members": [{"member": "bare MgO(100)", "note": "2p3/2 of Cl in BCl3, bonded to B, and to Mg of the surface; counted from free BCl3's Cl bonded to B; its sort is unchecked against measurements", "r²SCAN": -3.1, "HSE06": -3.17, "PBEsol": -3.05}, {"member": "bare α-Al₂O₃(0001)", "note": "2p3/2 of Cl in BCl3, bonded to B, and to Al of the surface; counted from free BCl3's Cl bonded to B; its sort is unchecked against measurements", "r²SCAN": -1.27, "HSE06": -1.3, "PBEsol": -1.29}, {"member": "bare monoclinic ZrO₂(-111)", "note": "2p3/2 of Cl in BCl3, bonded to B, and to Zr of the surface; counted from free BCl3's Cl bonded to B; its sort is unchecked against measurements", "r²SCAN": -2.89, "HSE06": -2.88, "PBEsol": -2.85}, {"member": "bare monoclinic HfO₂(-111)", "note": "2p3/2 of Cl in BCl3, bonded to B, and to Hf of the surface; counted from free BCl3's Cl bonded to B; its sort is unchecked against measurements", "r²SCAN": -2.69, "HSE06": -2.7, "PBEsol": -2.65}], "agreement": {"margin": 0.1, "all methods": {"on_each_member's_sign": {"agree": 4, "disagree": 0}, "on_each_pair's_order": {"agree": 6, "disagree": 0}}, "HSE06 against r²SCAN": {"on_each_member's_sign": {"agree": 4, "disagree": 0}, "on_each_pair's_order": {"agree": 6, "disagree": 0}, "mean_difference": -0.025, "mean_absolute_difference_as_percent_of_the_mean_size": 1.2, "mean_absolute_difference_in_changes_between_members_as_percent_of_their_mean_size": 4.6}, "PBEsol against r²SCAN": {"on_each_member's_sign": {"agree": 4, "disagree": 0}, "on_each_pair's_order": {"agree": 6, "disagree": 0}, "mean_difference": 0.0275, "mean_absolute_difference_as_percent_of_the_mean_size": 1.5, "mean_absolute_difference_in_changes_between_members_as_percent_of_their_mean_size": 3.7}}}, {"quantity": "shift from the substrate's own line, of a surface atom that the species has changed, in eV", "methods_and_checks": ["Plane-wave PAW DFT in VASP 6.6.1, as the difference of total energies with and without a core hole, corrected on a surface for the hole's periodic images. Each functional takes the same structure, which r²SCAN+rVV10 in our DFT code relaxed, mostly from a learned potential's proposal. Each element's binding energies are tied to one measured line, so the functionals' agreement on their size shows little, and it's their changes between members that test them. The runs have a frozen core, and on our test molecules r²SCAN's 2p shifts of Al, Si, P and S were on average 6 to 7% larger than all-electron PySCF's, by up to 0.6 eV, and some metals' were off by as large a share or more. A small shift whose initial- and final-state parts nearly cancel can be off by a larger one. A member with unlike atoms of an element gives the sort that its note names. Unless the quantity names an element, that atom can be of another element from one member to the next, as the one that binds comes first. Outside metals each face has its own zero, its vacuum level, so a change of binding energy between faces includes that of their potentials, and spectra wouldn't show it as it stands. Members can differ in their site and coverage, and their own records have the known errors."], "members": [{"member": "bare MgO(100)", "note": "2p3/2 of surface Mg bonded to 5 O, and to Cl of the species; its sort is unchecked against measurements", "r²SCAN": 0.94, "HSE06": 0.98, "PBEsol": 0.91}, {"member": "bare α-Al₂O₃(0001)", "note": "1s of surface O bonded to 2 Al, and to B of the species; its sort is unchecked against measurements", "r²SCAN": 2.19, "HSE06": 2.22, "PBEsol": 2.1}, {"member": "bare monoclinic ZrO₂(-111)", "note": "3d5/2 of surface Zr bonded to 6 O, and to Cl of the species; its sort is unchecked against measurements", "r²SCAN": 0.07, "HSE06": 0.08, "PBEsol": 0.04}, {"member": "bare monoclinic HfO₂(-111)", "note": "4f7/2 of surface Hf bonded to 6 O, and to Cl of the species; its sort is unchecked against measurements", "r²SCAN": 0.13, "HSE06": 0.15, "PBEsol": 0.1}], "agreement": {"margin": 0.1, "all methods": {"on_each_member's_sign": {"agree": 2, "disagree": 0, "too_close_to_tell": 2}, "on_each_pair's_order": {"agree": 5, "disagree": 0, "too_close_to_tell": 1}}, "HSE06 against r²SCAN": {"on_each_member's_sign": {"agree": 3, "disagree": 0, "too_close_to_tell": 1}, "on_each_pair's_order": {"agree": 5, "disagree": 0, "too_close_to_tell": 1}, "mean_difference": 0.025, "mean_absolute_difference_as_percent_of_the_mean_size": 3.0, "mean_absolute_difference_in_changes_between_members_as_percent_of_their_mean_size": 1.4}, "PBEsol against r²SCAN": {"on_each_member's_sign": {"agree": 2, "disagree": 0, "too_close_to_tell": 2}, "on_each_pair's_order": {"agree": 5, "disagree": 0, "too_close_to_tell": 1}, "mean_difference": -0.045, "mean_absolute_difference_as_percent_of_the_mean_size": 5.4, "mean_absolute_difference_in_changes_between_members_as_percent_of_their_mean_size": 2.5}}}]}